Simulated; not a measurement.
{"formula": "BaLaFeO4", "space_group": "Pnma", "property": "electric field gradients and quadrupole couplings", "method": {"name": "r²SCAN+U (U = 2.5 eV on Fe)", "program": "dft", "known_error": "In our tests on 74 crystals, none a known magnet or with a U, 83 quadrupole couplings lay typically 10% from the measured ones, but small ones can be far off, and in four salts with nearly degenerate d orbitals Fe's Mössbauer splittings were mostly 1.6 to 3 times too large."}, "notes": ["The gradients are for atoms at rest. Vzz is the tensor's principal value of largest size. A coupling is the size of eQVzz/h, for the isotope's tabulated quadrupole moment Q (Stone, IAEA, INDC(NDS)-0833, 2021). A site's number counts its element's sites in the structure's order.", "The gradients are those of the magnetic state, whose order, uneven filling of the orbitals or slight distortion can give a site a gradient or an asymmetry that the structure's symmetry forbids. Where it makes a site's atoms differ, the largest is given. An NQR line leaves out the hyperfine field of that order, which would split it.", "The remaining notes are on the crystal's structure and ground state.", "In our tests on oxides, the gap in r²SCAN with a U missed measured ones by 0.5 eV on average, and was about as often too wide as too narrow.", "r²SCAN+U can choose the wrong magnetic order, or give one to a crystal that really has none."], "structure": {"cell": {"a": 7.045, "b": 5.817, "c": 10.254}, "sites": [["Ba", "4c", 0.1713, 0.25, 0.4216], ["La", "4c", 0.002, 0.25, 0.7927], ["Fe", "4c", 0.1875, 0.25, 0.0744], ["O", "4a", 0, 0, 0], ["O", "4c", 0.3514, 0.25, 0.9303], ["O", "8d", 0.2235, 0.5135, 0.6929]], "relaxed_in": "r²SCAN+U (U = 2.5 eV on Fe)", "starting_structure": "a guess, made by putting other elements into another crystal's structure, and relaxing or resizing it with learned potentials"}, "values": {"sites": {"Ba": {"Vzz_1e21_V_per_m2": 9.32, "asymmetry": 0.45, "isotope": "137Ba", "quadrupole_coupling_size_MHz": 53.2, "highest_NQR_line_MHz": 27.5}, "La": {"Vzz_1e21_V_per_m2": -8.72, "asymmetry": 0.12, "Vzz_axis": "at 39° to its shortest bond (to O)", "isotope": "139La", "quadrupole_coupling_size_MHz": 43.4, "highest_NQR_line_MHz": 9.29}, "Fe": {"Vzz_1e21_V_per_m2": 5.98, "asymmetry": 0.31}, "O1": {"Vzz_1e21_V_per_m2": 5.37, "asymmetry": 0.52, "isotope": "17O", "quadrupole_coupling_size_MHz": 3.33, "highest_NQR_line_MHz": 0.953}, "O2": {"Vzz_1e21_V_per_m2": 2.5, "asymmetry": 0.16, "isotope": "17O", "quadrupole_coupling_size_MHz": 1.55, "highest_NQR_line_MHz": 0.462}, "O3": {"Vzz_1e21_V_per_m2": -2.27, "asymmetry": 0.56, "isotope": "17O", "quadrupole_coupling_size_MHz": 1.41, "highest_NQR_line_MHz": 0.4}}}, "ground_state": {"method": "r²SCAN+U", "program": "dft", "energy_above_hull_meV_per_atom": 2, "magnetic_order": "antiferromagnetic"}, "notes_on_the_results": {"notes": ["Among the atoms of La, Vzz lies along 2 different directions.", "The remaining notes are on the crystal's structure and ground state.", "The crystal's relaxation began in space group P2_12_12_1 with 28 atoms in the primitive cell, and ended within 0.03 Å of the higher symmetry of space group Pnma."]}, "run_times": {"this_property": ["r²SCAN+U single point with electric field gradients (28 atoms, 96 k-points, spin-polarised): 86 s on 16 vCPUs (AMD EPYC)."]}}